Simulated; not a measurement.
{"subject": "Diffusion of one Ag adatom on Ag(110)", "series": ["Adatoms on Ag(110), in which the adatom changes", "Ag adatoms on metals' fcc (110) faces, in which the substrate's metal changes", "Metals' own adatoms on metals' fcc (110) faces, in which the metal changes"], "substrate": "The cell has Ag₈₄ and one adatom, in 11.53 × 12.23 Å at 90°, and is 24.1 Å high. It was cut from the fcc crystal (a = 4.077 Å in r²SCAN+rVV10), with close-packed rows along x, and its lowest 36 atoms are held. The clean slab was relaxed in each semilocal method, also from one random shake, which found nothing lower by over 0.02 eV. No other reconstruction was tried, whatever the real face does.", "method": {"r²SCAN+rVV10": "Plane-wave PAW in the DFT code, with a cutoff of 450 eV (the middle of a smooth one), 3 × 3 k-points centred on Γ, Gaussian smearing of 0.15 eV extrapolated to zero, and a dipole correction. Sites and saddles were run without spin, unless a test of each found a lower magnetic state. Each site and saddle is converged to 0.03 eV/Å on DFT's own forces, and each saddle's DFT curvature along its path is negative or nearly zero, unless a doubt says otherwise. Forces had an SCF tolerance of 1e-6 eV an atom, which is looser than the default. Each energy had the default, and the program's search for lower electronic states.", "PBEsol": "Converged in the same way at its own lattice constant (-0.6%), with a cutoff of 420 eV. Its points began at r²SCAN+rVV10's, and it had no search of its own for other sites or paths.", "RPBE": "Converged in the same way at its own lattice constant (+3.3%), with a cutoff of 420 eV. Its points began at r²SCAN+rVV10's, and it had no search of its own for other sites or paths.", "search": "The learned potential PET-MAD-S v1.6.0, corrected to this case's 16 r²SCAN+rVV10 points, proposed the structures. From 7 unlike places it found 1 site and traced 2 paths between sites, and 2 exchanges with one surface atom, of which DFT followed the lowest if it came within about 0.6 eV of the hops. Every energy here is DFT's, but which sites a saddle joins, and the stability of each point in other directions, rest on that corrected potential.", "left_out": "The energies have no zero-point or thermal part, and no spin–orbit coupling. The cell is neutral, and the surface has no defects but those named."}, "known_errors": ["Against 87 measured barriers on flat faces, mostly of metals, r²SCAN+rVV10's median error is 26% (0.08 eV), more often too high than too low, which misses our mark of 20%. Between cases that share an adatom or a substrate and differ by over 0.1 eV, it has the right order in 169 of 186 pairs, with a mean error of 47% of the mean difference. The measurements have errors too, and those of different laboratories sometimes differ severalfold. On the 67 that all three have, the median errors are 25% in r²SCAN+rVV10, 26% in PBEsol and 19% in RPBE.", "Against 26 measured adsorption energies of metal atoms, nearly all on metals, r²SCAN+rVV10's median error is 26% (0.53 eV; always guessing the measured median gives 15%), and it binds too strongly in 21. That misses our mark of 10%.", "A harder search from other starts, begun on another potential, was made for 24 random cases of this sort. It changed none of 31 barriers by over 0.03 eV, and 2 more had a value in only one of the searches. Rearranged structures are only met by chance, and it met one over 0.1 eV below the usual search's lowest in 1 of those cases. In one its lowest site was 1.6 eV (20%) higher.", "In 15 random cases on flat metals, two more layers with a finer k-mesh and more vacuum changed barriers by a mean of 0.01 eV (2% of their mean size) and at most 0.03 eV, and adsorption energies by a mean of 0.04 eV (1% or less of their mean size) and at most 0.14 eV. In 1 case the larger cell gave no barrier. In one more the two cells' lowest sites were unlike structures, 2.8 eV apart.", "In 11 random cases on flat metals, a wider cell changed barriers by a mean of 0.01 eV (3% of their mean size) and at most 0.07 eV, and adsorption energies by a mean of 0.04 eV (1% of their mean size) and at most 0.11 eV. In one more the two cells' lowest sites were unlike structures, 1.1 eV apart."], "meanings": "An adsorption energy is from the clean slab and the free atom, and is negative where the atom binds. A barrier for hopping is the highest saddle on the lowest route that was found from the adatom's lowest site to a copy of it, less that site's energy. A structure counts as rearranged, and not as a site, if an atom of the slab has left its place, or if the adatom lies over 2 Å below where it would touch the slab from above (by covalent radii). In an exchange the adatom takes a surface atom's place, and that atom becomes the adatom. Its barrier also counts from the lowest site.", "energies_eV": {"barrier for hopping, in the easiest direction": {"r²SCAN+rVV10": 0.293, "PBEsol": 0.319, "RPBE": 0.235}, "barrier for hopping, in any other direction": {"r²SCAN+rVV10": 1.095, "PBEsol": 1.091, "RPBE": 0.731}, "barrier for exchange with a surface atom": {"r²SCAN+rVV10": 0.295, "PBEsol": 0.343, "RPBE": 0.249}, "adsorption energy": {"r²SCAN+rVV10": -2.9, "PBEsol": -2.824, "RPBE": -1.868}}, "agreement_between_methods": ["The barrier for hopping spans 0.084 eV among these 3 methods, or 30% of their mean size.", "The adsorption energy spans 1.032 eV among these 3 methods, or 41% of their mean size.", "Of the easiest hop and exchange, the easiest hop is lower in PBEsol, while the two lie within 0.02 eV in r²SCAN+rVV10 and RPBE.", "They agree on the sign of each energy that more than one of them gives."], "rates_per_second": {"about": "At 25, 100, 250 and 400 °C, for crossing one copy of that saddle from the site that its barrier counts from, by transition-state theory with no tunnelling or recrossing. Every method takes r²SCAN+rVV10's prefactors, which treat the adatom alone, on a held slab, as a quantum harmonic oscillator. The prefactors haven't been checked against measurements, and an error of 0.1 eV in a barrier changes a rate 49-fold at 25 °C and 5.6-fold at 400 °C.", "hopping, in the easiest direction": {"prefactor": "1.7e12, 1.7e12, 1.7e12, 1.7e12 (from vibrations of 2.0, 3.1 and 3.5 THz at the site, and 3.2 and 3.9 THz across the saddle)", "r²SCAN+rVV10": "1.8e7, 1.8e8, 2.5e9, 1.1e10", "PBEsol": "6.7e6, 8.1e7, 1.4e9, 6.8e9", "RPBE": "1.8e8, 1.1e9, 9.0e9, 2.9e10", "fastest_over_slowest": "26, 14, 6.4, 4.3"}, "hopping, in any other direction": {"prefactor": "2.5e12, 2.5e12, 2.5e12, 2.5e12 (from vibrations of 2.0, 3.1 and 3.5 THz at the site, and 2.3 and 3.7 THz across the saddle)", "r²SCAN+rVV10": "7.7e-7, 4.0e-3, 7.0e1, 1.6e4", "PBEsol": "9.0e-7, 4.6e-3, 7.7e1, 1.7e4", "RPBE": "1.1e0, 3.3e2, 2.3e5, 8.4e6", "fastest_over_slowest": "1.4e6, 8.2e4, 3.2e3, 5.3e2"}, "exchange with a surface atom": {"prefactor": "1.7e12, 1.7e12, 1.7e12, 1.7e12 (assumed to be that for hopping in the easiest direction, so these rates may be tenfold off or more)", "r²SCAN+rVV10": "1.7e7, 1.7e8, 2.4e9, 1.0e10", "PBEsol": "2.6e6, 3.8e7, 8.2e8, 4.5e9", "RPBE": "1.0e8, 7.2e8, 6.6e9, 2.3e10", "fastest_over_slowest": "39, 19, 8, 5.1"}}, "routes_in_r²SCAN+rVV10": {"barrier for hopping, in the easiest direction": "The route runs along the close-packed rows. On the corrected potential the route has 1 move, of 2.9 Å, and advances by (2.9, 0.0) Å.", "barrier for hopping, in any other direction": "The route runs across the close-packed rows. On the corrected potential the route has 1 move, of 4.1 Å, and advances by (0.0, -4.1) Å.", "barrier for exchange with a surface atom": "On the corrected potential the Ag atom that is pushed out ends 5.0 Å from where the adatom was, across the close-packed rows."}, "sites_and_saddles_in_r²SCAN+rVV10": {"lowest site": {"place": "a hollow of the trough", "nearest_neighbours_A": "1 Ag at 2.70, 4 Ag at 2.80", "height_over_the_clean_slab's_outermost_atom_A": 1.25, "most_displaced_atom_of_the_slab": "Ag, by 0.12 Å", "adatom's_Bader_charge_e": -0.02, "adatom's_Hirshfeld_moment_muB": 0.0, "change_in_the_work_function_eV": -0.06, "atoms_around_the_adatom_A": "Ag 0.00 0.00 0.00; Ag 0.00 0.00 -2.70; Ag -1.45 2.06 -1.22; Ag 1.45 2.06 -1.22; Ag 1.45 -2.06 -1.22; Ag -1.45 -2.06 -1.22; Ag 2.88 0.00 -2.56; Ag -2.89 0.00 -2.57"}, "saddle of the hop in the easiest direction": {"energy_over_the_lowest_site_eV": 0.293, "place": "a long bridge, in the trough", "nearest_neighbours_A": "2 Ag at 2.64, 2 Ag at 2.85", "height_over_the_clean_slab's_outermost_atom_A": 1.22, "most_displaced_atom_of_the_slab": "Ag, by 0.30 Å", "adatom's_Bader_charge_e": -0.01, "adatom's_Hirshfeld_moment_muB": 0.0, "change_in_the_work_function_eV": -0.08, "adatom's_rough_share_of_the_motion_along_the_path": 0.9, "atoms_around_the_adatom_A": "Ag 0.00 0.00 0.00; Ag 0.00 2.34 -1.22; Ag 0.00 -2.34 -1.22; Ag -1.41 0.00 -2.48; Ag 1.41 0.00 -2.48; Ag 2.85 2.06 -1.20; Ag 2.85 -2.06 -1.20; Ag -2.85 -2.06 -1.20; Ag -2.85 2.06 -1.20"}, "saddle of the hop in another direction": {"energy_over_the_lowest_site_eV": 1.095, "place": "a short bridge, on a row", "nearest_neighbours_A": "2 Ag at 2.65", "height_over_the_clean_slab's_outermost_atom_A": 2.2, "most_displaced_atom_of_the_slab": "Ag, by 0.04 Å", "adatom's_Bader_charge_e": -0.02, "adatom's_Hirshfeld_moment_muB": 0.0, "change_in_the_work_function_eV": -0.11, "adatom's_rough_share_of_the_motion_along_the_path": 0.97, "atoms_around_the_adatom_A": "Ag 0.00 0.00 0.00; Ag -1.48 0.00 -2.20; Ag 1.48 0.00 -2.20; Ag 0.00 2.04 -3.52; Ag 0.00 -2.04 -3.52; Ag -1.44 4.07 -2.20; Ag 1.44 4.07 -2.20; Ag 1.44 -4.07 -2.20; Ag -1.44 -4.07 -2.20; Ag 4.33 0.00 -2.20; Ag -4.33 0.00 -2.20"}, "saddle of the exchange": {"energy_over_the_lowest_site_eV": 0.295, "nearest_neighbours_A": "1 Ag at 2.68, 1 Ag at 2.69, 1 Ag at 2.74, 1 Ag at 2.90, 1 Ag at 2.94", "height_over_the_clean_slab's_outermost_atom_A": 0.96, "most_displaced_atom_of_the_slab": "Ag, by 1.09 Å, with its neighbours 1 Ag at 2.69, 1 Ag at 2.70, 1 Ag at 2.72, 1 Ag at 2.93, 1 Ag at 2.97, 1 Ag at 3.05 Å", "adatom's_Bader_charge_e": -0.03, "adatom's_Hirshfeld_moment_muB": 0.0, "change_in_the_work_function_eV": -0.02, "adatom's_rough_share_of_the_motion_along_the_path": 0.46, "atoms_around_the_adatom_A": "Ag 0.00 0.00 0.00; Ag 1.02 0.43 -2.44; Ag -0.50 -2.60 -0.45; Ag -0.47 2.53 -0.95; Ag -1.84 0.36 -2.22; Ag 2.26 -1.62 -0.93; Ag 2.39 2.39 -0.95; Ag -3.25 -1.70 -0.93; Ag -0.45 -1.66 -3.74"}}, "clean_surface": {"work_function_eV": {"r²SCAN+rVV10": 4.19, "PBEsol": 4.29, "RPBE": 3.98}, "top_layer's_d_band_centre_from_the_Fermi_level_eV": {"r²SCAN+rVV10": {"Ag": -4.32}}}, "free_atom": {"moment_muB": {"r²SCAN+rVV10": 1.0, "PBEsol": 1.0, "RPBE": 1.0}}, "run_times": ["r²SCAN+rVV10 relaxation of a bulk metal in the DFT code (1 atoms): 8 s on 8 vCPUs (AMD EPYC).", "r²SCAN+rVV10 relaxation of a clean slab (84 atoms): 518 s on 16 vCPUs (AMD EPYC).", "search for sites and paths on the learned potential PET-MAD-S v1.6.0 (85 atoms): 176 s on 8 vCPUs (AMD EPYC).", "r²SCAN+rVV10 single points that steer the search in the DFT code, 3 runs (85 atoms): 100 to 379 s each on 16 vCPUs (AMD EPYC 9755, Intel Xeon Platinum 8488C).", "search for sites and paths on the learned potential PET-MAD-S v1.6.0, corrected to the DFT points so far, 2 runs (85 atoms): 486 to 495 s each on 8 vCPUs (AMD EPYC).", "r²SCAN+rVV10 points that settle a minimum, and its search for lower states, in the DFT code (85 atoms): 731 s on 16 vCPUs (AMD EPYC).", "r²SCAN+rVV10 points that settle a saddle, and its search for lower states, in the DFT code, 3 runs (85 atoms): 601 to 1,251 s each on 16 vCPUs (AMD EPYC, Intel Xeon).", "r²SCAN+rVV10 single point of a clean slab, with the search for lower states, in the DFT code (84 atoms): 584 s on 16 vCPUs (AMD EPYC).", "r²SCAN+rVV10 states of a free atom in the DFT code (1 atoms): 28 s on 8 vCPUs (AMD EPYC).", "r²SCAN+rVV10 single points for the adatom's vibrations in the DFT code, 3 runs (85 atoms): 223 to 372 s each on 16 vCPUs (AMD EPYC, Intel Xeon).", "PBEsol relaxation of a bulk metal in the DFT code (1 atoms): 8 s on 8 vCPUs (AMD EPYC).", "PBEsol relaxation of a clean slab, 2 runs (84 atoms): 24 to 316 s each on 16 vCPUs (AMD EPYC).", "PBEsol single point of a clean slab, with the search for lower states, in the DFT code (84 atoms): 492 s on 16 vCPUs (AMD EPYC).", "PBEsol states of a free atom in the DFT code (1 atoms): 9 s on 8 vCPUs (AMD EPYC).", "PBEsol points that settle a minimum, and its search for lower states, in the DFT code (85 atoms): 759 s on 16 vCPUs (Intel Xeon).", "PBEsol points that settle a saddle, and its search for lower states, in the DFT code, 3 runs (85 atoms): 367 to 714 s each on 16 vCPUs (AMD EPYC, Intel Xeon).", "RPBE relaxation of a bulk metal in the DFT code (1 atoms): 8 s on 8 vCPUs (AMD EPYC).", "RPBE relaxation of a clean slab, 2 runs (84 atoms): 24 to 328 s each on 16 vCPUs (AMD EPYC).", "RPBE single point of a clean slab, with the search for lower states, in the DFT code (84 atoms): 362 s on 16 vCPUs (AMD EPYC).", "RPBE states of a free atom in the DFT code (1 atoms): 10 s on 8 vCPUs (AMD EPYC).", "RPBE points that settle a minimum, and its search for lower states, in the DFT code (85 atoms): 606 s on 16 vCPUs (Intel Xeon).", "RPBE points that settle a saddle, and its search for lower states, in the DFT code, 3 runs (85 atoms): 444 to 467 s each on 16 vCPUs (AMD EPYC, Intel Xeon)."]}